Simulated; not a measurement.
{"material": "amorphous TiO₂", "defect": "Zn in place of Ti", "method": "These results are calculated by density functional theory, in the hybrid HSE06 unless a key names another functional. The film is modelled by 6 periodic cells, with no surface, which were chosen from 8 for a low energy and a wide gap. First the learned potential PET-MAD-S 1.6 quenched them from the melt at about 50 K/ps, with springs to keep hot anions from pairing. r²SCAN then aged each by keeping whichever of over 100 local disturbances lowered it, and r²SCAN+rVV10 relaxed it to zero stress. Plain r²SCAN then relaxed its atoms once more. Each site is a random Ti atom of a cell. The film only relaxes about the defect, and isn't melted or annealed with it, so an impurity that was there during growth may be bonded otherwise. Our plane-wave PAW DFT code relaxed each charge at fixed volume and spin, first in r²SCAN (500 eV) from distorted starts and from the neighbouring charges' structures, and then in HSE06 (450 eV) from the best of those, at Γ. Spin–orbit coupling and zero-point motion are left out. Charged cells have Kumagai and Oba's correction, and vertical levels that of Gake et al., both in our own code, with the film's dielectric constants from perturbation theory in r²SCAN, at Γ in one to three of its cells.", "known_error": "In our tests, mostly on vacancies, H and main-group guests in oxides and nitrides, a site's thermodynamic level in HSE06 moved by 0.05 eV in VASP at the same structures (root mean square), by 0.2 in a cell four times as large, and by 0.2 with 60% more starts, which moved a mean of six sites by 0.1. Most hardly moved, and a few by 1 eV or more. Those starts moved HSE06's vertical levels by 0.4 eV, and formation energies in both HSE06 and r²SCAN by 0.2, apart from two sites in Si₃N₄. Where we compared them, HSE06's gaps of such cells lay from about 1.5 eV under measured ones (SiO₂ and AlN) to about 1 over (Nb₂O₅), so whether a level near an edge is in a real film's gap isn't settled.", "check_against_measurements": "In HSE06, eleven vertical levels in amorphous oxides were 0.9 eV from measured absorption, photoemission and detrapping energies (root mean square), which misses our bar of 0.6, though an absorption also has the attraction that these leave out. The error in a change was 1.2 eV, against 2.1 for predicting none. HSE06's thermodynamic levels in two silicate glasses failed against redox potentials in melts: under 80% of pairs were in order, and changes were worse than predicting none. A melt compensates each charge and these cells don't, and the errors follow the defect's charge, by about 1 eV for each unit.", "definitions": "A level is the Fermi level at which two relaxed charges are equal in energy, whatever barrier lies between them. A vertical level keeps the atoms of its first charge, and has no attraction between electron and hole. Each method's edges are its own highest filled and lowest empty levels of the same cell with nothing added. They can be tail states, and they and the film's own traps can lie on the miscoordinated atoms that a fast quench leaves. U is the level at which a charge gains an electron less that at which it loses one. It is given only at sites where every carrier is on or beside the defect, and the spin on the Zn changes in both steps with no bond between anions made or broken, so its mean needn't be the difference of the mean levels. A carrier counts as spread if under about half of it lies in a sphere of 15 atoms' volume. So small a cell can't hold a shallow, hydrogen-like state. A state with no unpaired electron is spin-restricted. Each method has its own state of each charge, which is the lowest that it found, except that one with a spread carrier has to be 0.7 eV lower to count, and one with a carrier trapped elsewhere 0.5 eV. Charges that weren't tried can be lower, as the film itself can trap further carriers. A bond is any contact within 0.45 Å of the covalent radii's sum that no third atom bridges at over 80°. Formation energies have the Fermi level at the method's own valence edge, and exchange atoms with hcp Zn and ω-Ti. They leave out what the glass itself gained, where undoing the defect shows a gain. If the Zn held all the change, its formal valence would be the charge plus 4. An atom's spin or share is that in its Voronoi cell.", "charges_tried": ["0", "−1", "−2"], "site": "6 of 6", "place_angstrom": [4.68, 1.02, -0.04], "bonds_of_the_Ti_that_was_there_in_r2scan": "O at 1.81, O at 1.87, O at 1.93, O at 2.00, O at 2.02, O at 2.05 Å", "the_host_cells_atoms_by_number_of_bonds_in_r2scan": {"O": {"2": 15, "3": 45, "4": 12}, "Ti": {"5": 8, "6": 23, "7": 5}}, "structure_before_relaxing_made_from_the_r2scan_host": {"lattice_angstrom": [[10.582, -0.169, -0.152], [-0.168, 10.951, 0.12], [-0.153, 0.122, 10.548]], "positions_angstrom": {"O1": [-0.01, 3.15, 8.22], "O2": [9.37, 5.27, 8.88], "O3": [4.66, -0.02, 1.69], "O4": [3.52, 3.83, 6.7], "O5": [1.16, 2.45, 2.52], "O6": [7.96, 3.39, 7.78], "O7": [9.93, 7.89, 6.51], "O8": [0.43, 7.26, 8.75], "O9": [1.83, 9.92, 9.15], "O10": [1.32, 9.81, 6.56], "O11": [4.61, 10.17, 10.16], "O12": [5.74, 5.97, 4.16], "O13": [5.62, 3.78, 8.56], "O14": [8.03, 3.57, 0.27], "O15": [0.67, 0.61, 4.63], "O16": [9.16, 1.46, 3.09], "O17": [7.42, 1.65, 5.21], "O18": [1.47, 5.74, 0.22], "O19": [4.72, 2.76, 0.78], "O20": [10.18, -0.33, 0.87], "O21": [1.76, 2.77, 5.14], "O22": [5.36, 8.09, 8.54], "O23": [0.26, 4.29, 3.61], "O24": [9.64, 9.71, 8.53], "O25": [5.68, 10.99, 4.35], "O26": [4.63, 3.5, 3.89], "O27": [6.1, 4.71, 1.46], "O28": [6.47, 1.17, 0.17], "O29": [2.71, 4.11, 1.88], "O30": [10.23, 8.82, 3.35], "O31": [8.55, 1.42, 9.38], "O32": [7.33, 10.29, 2.22], "O33": [3.77, 10.02, 7.43], "O34": [6.11, 7.77, 0.71], "O35": [7.59, 6.44, 2.45], "O36": [2.42, 8.8, 2.45], "O37": [0.41, 1.0, 9.59], "O38": [1.6, 11.02, 2.26], "O39": [7.51, 7.66, 5.13], "O40": [1.88, 4.78, 8.23], "O41": [8.64, 7.13, 0.03], "O42": [3.81, 5.35, 9.89], "O43": [2.73, 7.62, 7.74], "O44": [9.64, 6.5, 4.27], "O45": [8.19, 5.31, 6.35], "O46": [0.36, 5.3, 6.32], "O47": [4.0, 1.53, 8.75], "O48": [7.36, 9.68, 10.12], "O49": [9.75, 5.23, 1.09], "O50": [1.84, 1.57, 7.21], "O51": [6.51, 9.68, 6.74], "O52": [2.88, 5.04, 4.55], "O53": [3.11, 10.13, 4.9], "O54": [6.7, 5.86, 9.69], "O55": [5.56, 5.92, 6.8], "O56": [6.58, 1.99, 2.82], "O57": [8.51, 10.13, 4.84], "O58": [3.34, 1.38, 3.77], "O59": [4.65, 8.32, 5.73], "O60": [1.79, 7.45, 5.09], "O61": [7.66, 7.31, 7.89], "O62": [5.93, 3.48, 5.94], "O63": [0.57, 8.12, 0.8], "O64": [5.29, 8.68, 2.81], "O65": [2.96, 7.82, 10.3], "O66": [0.15, 3.09, 0.41], "O67": [2.66, 1.29, 0.13], "O68": [7.97, 4.11, 4.16], "O69": [9.87, 2.75, 5.64], "O70": [4.68, 1.25, 6.09], "O71": [1.31, 6.26, 2.64], "O72": [4.0, 6.35, 1.9], "Ti73": [6.78, 5.05, 8.0], "Ti74": [7.83, 5.43, 0.76], "Ti75": [2.17, 0.76, 5.47], "Ti76": [6.95, 7.91, 9.56], "Ti77": [10.16, 6.58, 10.28], "Ti78": [2.37, 7.3, 1.41], "Ti79": [5.65, 1.98, 4.56], "Ti80": [6.58, 2.72, 1.18], "Ti81": [0.74, 4.36, 1.75], "Ti82": [4.63, 4.91, 5.28], "Ti83": [11.09, 9.3, 1.92], "Ti84": [7.84, 5.87, 4.22], "Ti85": [0.95, 1.36, 0.87], "Ti86": [4.27, 4.63, 0.94], "Ti87": [-0.04, 2.32, 4.13], "Ti88": [3.79, 9.01, 8.99], "Ti89": [0.86, 6.01, 4.39], "Ti90": [5.02, 10.27, 5.98], "Ti91": [7.78, 0.33, 3.63], "Ti92": [4.69, 2.73, 7.41], "Ti93": [8.13, 3.26, 5.85], "Ti94": [9.2, 3.14, 9.23], "Ti95": [3.24, 10.59, 3.04], "Ti96": [9.7, 6.07, 7.18], "Ti97": [6.29, 7.83, 6.63], "Ti98": [2.78, 3.29, 3.62], "Ti99": [9.21, 8.47, 4.88], "Ti100": [2.35, 6.23, 9.11], "Ti101": [1.21, 3.59, 6.98], "Ti102": [0.48, 9.05, 8.02], "Ti103": [9.09, -0.21, 9.76], "Ti104": [2.06, 0.79, 8.9], "Ti105": [2.75, 8.54, 6.1], "Ti106": [5.65, 6.99, 2.47], "Ti107": [5.99, 9.63, 1.24], "Zn108": [4.68, 1.02, -0.04]}}, "gap_in_hse06_ev": 4.19, "gap_in_r2scan_ev": 2.93, "levels": [{"charges": "0/−1", "above_valence_edge_in_hse06_ev": 2.42, "below_conduction_edge_in_hse06_ev": 1.77, "above_valence_edge_in_r2scan_ev": 1.47, "notes_on_hse06": ["Here a carrier lies mainly on the film's atoms beyond the defect's first neighbours at charge 0, in a trap that the film has anyway or that the defect made."]}, {"charges": "−1/−2", "above_valence_edge_in_hse06_ev": 1.07, "below_conduction_edge_in_hse06_ev": 3.11, "above_valence_edge_in_r2scan_ev": 0.45, "notes_on_hse06": ["Here the spin changes on the atoms beside the Zn, and hardly on the Zn itself."]}, {"charges": "0/−2", "above_valence_edge_in_hse06_ev": 1.74, "below_conduction_edge_in_hse06_ev": 2.44, "above_valence_edge_in_r2scan_ev": 0.96, "notes_on_hse06": ["Here a carrier lies mainly on the film's atoms beyond the defect's first neighbours at charge 0, in a trap that the film has anyway or that the defect made."]}], "vertical_levels": [{"from_charge": "−1", "to_charge": "−2", "above_valence_edge_in_hse06_ev": 2.79, "below_conduction_edge_in_hse06_ev": 1.39}], "states_in_hse06": [{"charge": "0", "unpaired_electrons": 0, "carriers": "some trapped elsewhere in the film", "lowest_of_the_charges_tried_at_fermi_levels": "below 1.74 eV", "formation_energy_in_r2scan_ev": 7.67, "bonds_of_the_added_Zn": "O at 1.96, O at 1.98, O at 2.04, O at 2.06, O at 2.08 Å", "new_bonds_between_anions": ["O28–O31 at 1.40 Å"], "trapped_pairs": [{"what": "two holes, in a new bond", "mainly_on": [{"atom": "O28", "from_the_added_atom_angstrom": 2.8, "bonds": "O at 1.41, Ti at 1.92 Å"}, {"atom": "O31", "from_the_added_atom_angstrom": 4.1, "bonds": "O at 1.41, Ti at 1.93, Ti at 2.24 Å"}]}], "other_minima": [{"uncorrected_energy_over_this_in_hse06_ev": 1.2, "unpaired_electrons": 2}, {"uncorrected_energy_over_this_in_hse06_ev": 1.58, "unpaired_electrons": 2}, {"uncorrected_energy_over_this_in_hse06_ev": 1.84, "unpaired_electrons": 2, "carriers": "on or beside the defect"}], "unpaired_electrons_tried_in_either_method": [0, 2], "starts": {"HSE06": 5, "r²SCAN": 18}, "largest_force_ev_per_angstrom": 0.02, "relaxed_positions_of_atoms_that_moved_over_0.15_angstrom": {"O4": [3.43, 3.69, 6.72], "O9": [1.81, 10.09, 9.13], "O19": [4.89, 2.72, 0.66], "O28": [7.16, 1.38, -0.06], "O31": [8.26, 1.46, 9.86], "O37": [0.08, 1.12, 9.62], "O40": [1.9, 4.92, 8.13], "O47": [3.71, 1.55, 8.69], "O50": [1.65, 1.55, 7.15], "O67": [2.38, 1.47, 0.1], "Ti73": [6.66, 4.91, 7.98], "Ti85": [0.8, 1.39, 0.91], "Ti92": [4.57, 2.59, 7.46], "Ti94": [9.34, 3.32, 9.22], "Ti104": [1.83, 0.94, 8.88], "Zn108": [4.39, 0.94, -0.01]}}, {"charge": "−1", "unpaired_electrons": 1, "carriers": "on or beside the defect", "formation_energy_in_r2scan_ev": 9.14, "correction_included_in_hse06_ev": 0.11, "bonds_of_the_added_Zn": "O at 1.97, O at 2.03, O at 2.09, O at 2.10, O at 2.12, O at 2.13 Å", "atoms_with_most_spin": [{"atom": "O28", "spin": 0.88, "from_the_added_atom_angstrom": 2.1, "bonds": "Ti at 1.93, Zn at 2.12 Å"}], "other_minima": [{"uncorrected_energy_over_this_in_hse06_ev": -0.22, "unpaired_electrons": 1, "carriers": "some trapped elsewhere in the film"}, {"uncorrected_energy_over_this_in_hse06_ev": 0.4, "unpaired_electrons": 1, "carriers": "some trapped elsewhere in the film"}, {"uncorrected_energy_over_this_in_hse06_ev": 0.43, "unpaired_electrons": 1}], "unpaired_electrons_tried_in_either_method": [1], "starts": {"HSE06": 4, "r²SCAN": 11}, "largest_force_ev_per_angstrom": 0.038, "relaxed_positions_of_atoms_that_moved_over_0.15_angstrom": {"O11": [4.68, 10.02, 10.24], "O24": [9.75, 9.79, 8.44], "O28": [6.72, 1.13, 0.37], "O48": [7.5, 9.63, 9.94], "O64": [5.28, 8.54, 2.86], "O67": [2.56, 1.41, 0.14], "Ti107": [5.88, 9.53, 1.39]}}, {"charge": "−2", "unpaired_electrons": 0, "lowest_of_the_charges_tried_at_fermi_levels": "above 1.74 eV", "formation_energy_in_r2scan_ev": 9.59, "correction_included_in_hse06_ev": 0.28, "bonds_of_the_added_Zn": "O at 1.97, O at 2.06, O at 2.06, O at 2.07, O at 2.11, O at 2.11 Å", "unpaired_electrons_tried_in_either_method": [0, 2], "starts": {"HSE06": 2, "r²SCAN": 9}, "largest_force_ev_per_angstrom": 0.011, "relaxed_positions_of_atoms_that_moved_over_0.15_angstrom": {"O3": [4.59, -0.12, 1.8], "O11": [4.61, 10.03, 10.22], "O19": [4.92, 2.86, 0.77], "O24": [9.73, 9.79, 8.42], "O27": [6.02, 5.05, 1.44], "O28": [6.58, 0.8, 0.44], "O32": [7.38, 10.17, 2.36], "O48": [7.5, 9.65, 9.97], "O67": [2.56, 1.44, 0.13], "Ti80": [6.65, 2.38, 1.14]}}]}